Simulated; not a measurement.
{"material": "amorphous SiO₂/largely crystalline HfO₂ with an oxide layer of Be, at 3.6×10¹⁴ cations/cm²", "family": "thinner and thicker dipole layers between amorphous silica and largely crystalline hafnia", "design": {"dopant": "Be", "codopant": null, "share": 50, "cations": 4}, "added_cations_1e14_per_cm2": {"Be": 3.63}, "method": "Learned potentials made this structure. NEP89 quenched the two films, and PET-MAD relaxed them, and then, with every mass set to 25 u, melted the middle of the stack at 5000 K, held it at 3200 K for 4.5 ps, cooled it to 1400 K in 9 ps and then to 100 K, and relaxed it. r²SCAN at 500 eV (PAW, Γ point, dipole correction) then relaxed it for up to 12 steps, towards 0.12 eV/Å. Atoms tagged 0 stayed where the potentials put them, and those tagged 2 moved as one body. The undoped stacks' and crystalline oxides' values were calculated beforehand in the DFT code, with the same PAW files. A threshold shift is the vacuum step of a blank, which is the same stack with a layer of HfO₂, less this stack's. The blank's layer has as many cations as this one. What HSE06 adds to the blank is taken from a blank with eight. No cell was tested for whether bonds still join the silica to the hafnia.", "check_against_measurements": "At this dose the method failed its check. With La, Al and Y, mean shifts from the blank were 0.165 V off, where predicting no shift gives 0.166, though the three came out in the measured order. From the stack with no layer, which wasn't the check's zero, they were 0.05 V off. The measured values were interpolated or scaled from other doses, and the other elements and quantities are unchecked at this one. No measured shift was compared for Be.", "limits": "There is no silicon channel, gate metal or fixed charge, and the layer was put at the interface by hand. The potentials have no explicit long-range electrostatics. PET-MAD's energies favour large dipoles more than r²SCAN's do, so it probably exaggerates differences between layers. The slab's free faces can set its gap. The melt's height is fixed by an assumed volume for each oxide, which the added thickness mostly repeats.", "note": "This is one small glass. Its step scatters from glass to glass by 0.6 to 1.2 V, depending on the layer, so only the mean of many is a prediction. A state's shares are as the DFT code divides it among the atoms, and another division would give other shares.", "zero_of_the_shifts": "The blank only adds HfO₂ to HfO₂, which should shift nothing, yet its vacuum step lies 0.21 ± 0.05 V from that of the stack with no layer, for an unknown cause. So the zero of these shifts is unsure by about that much, and those from the blank were mostly more negative than the measured ones.", "threshold_shift_of_all_cells_V": {"mean": 0.007, "standard_error": 0.064, "cells": 128, "mean_from_the_stack_with_no_layer": 0.22}, "r2SCAN": {"vacuum_step_hafnia_less_silica_eV": -1.477, "slab_gap_eV": 4.018, "highest_filled_state_shares": {"O": 0.95, "Si": 0.04, "Hf": 0.0, "Be": 0.01}, "lowest_empty_state_shares": {"O": 0.39, "Si": 0.0, "Hf": 0.61, "Be": 0.0}, "threshold_shift_V": 0.49, "largest_force_left_eV_per_angstrom": 0.063, "dopants": {"Be": {"effective_coordination_number": 3.15, "oxygen_bond_angstrom": 1.562, "share_of_its_oxygens_on_Si": 0.38, "share_of_its_oxygens_on_Hf": 0.77}}, "Si_O_Si_bridges": 42, "oxygens_on_one_Si": 12, "O_O_bonds": 0}, "structure_from_the_learned_potentials": {"cell_angstrom": [10.5, 10.5, 27.0], "elements": "O O O O O O Si O O O O Si O Si O O O O O O Si Si O O O Si O O Si Si O O Si O O O Si Si O O O Si O Si O Si O O O O O Si Si Si O O Si Si O Si O Si O Si O O O Si O O O Si O O O Hf O O O Hf Hf Hf O O O Hf Hf O O O O O O O O O O O Hf O O Hf O Hf O Hf O O Hf Hf O O Hf O O Hf Hf Hf O O O O O Hf Hf Hf O O O O O O Hf O O O Hf Hf O O Hf Hf O O Be Be Be O O O Be O", "tags": "10001101011011010100010001101011110100110100101110011000110110110010001012112222121121221212222111111221211221212112211222212111121221121112221211111111", "positions_angstrom": [[8.594, 6.075, 12.04], [0.661, 9.747, 8.116], [6.392, 0.08, 5.851], [7.056, 6.276, 7.741], [9.222, 1.125, 11.645], [6.8, 4.967, 9.987], [3.548, 4.322, 8.363], [0.373, 6.228, 13.095], [1.014, 5.761, 5.493], [2.442, 8.376, 9.728], [5.191, 2.557, 13.375], [2.032, 4.522, 5.792], [3.591, 6.885, 11.653], [6.588, 9.022, 9.869], [0.21, 8.219, 5.998], [8.553, 1.989, 9.356], [8.786, 9.761, 6.841], [3.597, 5.334, 9.608], [6.623, 9.384, 8.265], [3.448, 2.837, 9.01], [7.683, 5.137, 8.672], [3.613, 8.372, 10.881], [4.848, 4.446, 7.393], [6.923, 8.059, 5.916], [3.56, 4.6, 5.14], [10.416, 6.137, 9.492], [4.993, 4.528, 11.789], [0.083, 6.417, 7.904], [1.752, 9.789, 9.291], [8.781, 2.547, 7.865], [7.372, 7.777, 10.447], [2.429, 4.444, 11.886], [2.376, 10.084, 13.193], [3.227, 9.579, 11.898], [0.452, 0.403, 5.738], [1.095, 2.294, 11.016], [10.4, 6.648, 6.294], [6.131, 1.59, 6.418], [0.605, 4.785, 10.086], [9.461, 8.321, 13.144], [1.228, 3.154, 5.343], [0.962, 3.861, 11.403], [7.602, 1.926, 6.978], [0.953, 1.858, 6.304], [0.068, 7.308, 10.664], [5.069, 4.354, 5.787], [8.842, 5.925, 9.528], [5.017, 8.753, 10.238], [6.775, 2.367, 11.259], [2.431, 1.623, 6.913], [10.278, 2.245, 7.358], [0.329, 0.931, 11.517], [7.897, 1.33, 10.701], [3.51, 1.493, 8.106], [5.62, 2.829, 5.466], [5.017, 1.381, 7.572], [9.256, 7.818, 14.692], [6.068, 3.404, 12.278], [8.871, 6.285, 5.808], [3.691, 5.289, 11.227], [0.786, 10.34, 10.44], [7.275, 6.494, 6.149], [7.255, 4.052, 13.163], [9.862, 7.095, 12.118], [2.263, 4.556, 7.404], [8.531, 4.134, 7.733], [7.149, 10.425, 10.514], [10.399, 9.663, 6.67], [6.222, 5.468, 5.394], [3.064, 0.186, 8.915], [3.162, 0.777, 13.949], [7.186, 9.444, 6.73], [8.66, 8.89, 15.744], [4.033, 10.306, 21.848], [4.119, 1.478, 18.181], [9.356, 8.09, 17.75], [9.269, 2.66, 19.846], [7.529, 7.866, 21.802], [7.535, 10.309, 21.85], [5.78, 3.908, 21.43], [5.633, 2.904, 17.64], [7.532, 1.249, 20.325], [9.46, 1.119, 16.592], [3.046, 5.042, 14.816], [4.031, 2.614, 21.797], [8.978, 4.708, 13.65], [4.035, 6.494, 20.324], [9.282, 0.13, 20.036], [3.756, 9.368, 17.882], [4.03, 5.057, 21.856], [0.506, 9.433, 17.462], [2.275, 2.654, 19.845], [0.536, 5.053, 21.86], [9.277, 7.908, 19.845], [5.784, 0.131, 20.033], [7.952, 6.607, 17.98], [0.347, 4.016, 17.743], [4.869, 2.108, 15.791], [2.007, 3.013, 17.801], [5.648, 10.099, 16.664], [2.158, 8.661, 13.962], [5.785, 9.159, 21.422], [5.778, 2.657, 19.842], [4.134, 5.683, 16.503], [7.53, 5.058, 21.86], [5.661, 8.377, 17.769], [2.687, 7.177, 16.199], [0.526, 2.611, 21.801], [9.279, 3.908, 21.435], [7.63, 0.155, 16.408], [5.784, 5.378, 20.04], [7.475, 4.009, 17.897], [7.532, 6.497, 20.33], [4.046, 6.816, 18.253], [7.611, 9.167, 18.023], [2.286, 9.156, 21.423], [0.536, 6.491, 20.328], [9.194, 2.948, 17.55], [3.794, 4.093, 17.722], [2.291, 7.903, 19.838], [7.525, 2.615, 21.803], [4.039, 7.864, 21.796], [9.284, 5.381, 20.048], [2.123, 8.18, 17.816], [4.032, 1.245, 20.323], [1.805, 6.805, 14.434], [0.512, 6.94, 18.257], [7.274, 1.531, 17.96], [0.716, 1.446, 18.262], [0.541, 7.862, 21.794], [7.162, 1.144, 14.833], [2.284, 5.376, 20.038], [9.283, 9.16, 21.428], [2.036, 2.414, 15.937], [0.108, 7.32, 15.473], [0.534, 10.303, 21.853], [7.425, 5.463, 16.428], [3.38, 2.633, 14.58], [5.742, 4.436, 16.132], [2.28, 0.128, 20.034], [0.531, 1.243, 20.327], [2.282, 3.907, 21.43], [0.94, 0.317, 12.889], [5.785, 7.906, 19.838], [4.385, 0.184, 17.371], [5.9, 1.85, 14.594], [7.636, 6.266, 10.686], [8.848, 4.09, 15.672], [8.305, 6.468, 14.739], [5.804, 6.965, 16.336], [0.16, 0.432, 17.279], [10.374, 3.785, 12.603]]}, "structure_after_r2SCAN": {"cell_angstrom": [10.5, 10.5, 27.0], "elements": "O O O O O O Si O O O O Si O Si O O O O O O Si Si O O O Si O O Si Si O O Si O O O Si Si O O O Si O Si O Si O O O O O Si Si Si O O Si Si O Si O Si O Si O O O Si O O O Si O O O Hf O O O Hf Hf Hf O O O Hf Hf O O O O O O O O O O O Hf O O Hf O Hf O Hf O O Hf Hf O O Hf O O Hf Hf Hf O O O O O Hf Hf Hf O O O O O O Hf O O O Hf Hf O O Hf Hf O O Be Be Be O O O Be O", "tags": "10001101011011010100010001101011110100110100101110011000110110110010001012112222121121221212222111111221211221212112211222212111121221121112221211111111", "positions_angstrom": [[8.668, 6.281, 12.008], [0.661, 9.747, 8.116], [6.392, 0.08, 5.851], [7.056, 6.276, 7.741], [9.218, 1.22, 11.673], [6.833, 4.98, 10.01], [3.548, 4.322, 8.363], [0.457, 6.523, 13.043], [1.014, 5.761, 5.493], [2.412, 8.451, 9.785], [5.271, 2.813, 13.28], [2.032, 4.522, 5.792], [3.56, 7.006, 11.65], [6.589, 9.088, 9.873], [0.21, 8.219, 5.998], [8.582, 2.001, 9.356], [8.786, 9.761, 6.841], [3.592, 5.358, 9.601], [6.623, 9.384, 8.265], [3.448, 2.837, 9.01], [7.683, 5.137, 8.672], [3.608, 8.505, 10.9], [4.848, 4.446, 7.393], [6.923, 8.059, 5.916], [3.56, 4.6, 5.14], [10.416, 6.227, 9.492], [5.072, 4.77, 11.773], [0.083, 6.417, 7.904], [1.725, 9.846, 9.304], [8.781, 2.547, 7.865], [7.367, 7.832, 10.425], [2.526, 4.486, 11.929], [2.457, 10.362, 13.167], [3.252, 9.763, 11.871], [0.452, 0.403, 5.738], [1.05, 2.445, 11.009], [10.4, 6.648, 6.294], [6.131, 1.59, 6.418], [0.682, 4.955, 10.155], [9.523, 8.605, 13.013], [1.228, 3.154, 5.343], [1.017, 4.001, 11.443], [7.602, 1.926, 6.978], [0.953, 1.858, 6.304], [0.034, 7.486, 10.559], [5.069, 4.354, 5.787], [8.854, 5.935, 9.527], [5.021, 8.842, 10.258], [6.805, 2.469, 11.226], [2.431, 1.623, 6.913], [10.278, 2.245, 7.358], [0.323, 1.064, 11.507], [7.906, 1.395, 10.709], [3.51, 1.493, 8.106], [5.62, 2.829, 5.466], [5.017, 1.381, 7.572], [9.306, 8.189, 14.587], [6.169, 3.621, 12.171], [8.871, 6.285, 5.808], [3.717, 5.416, 11.218], [0.768, 10.479, 10.418], [7.275, 6.494, 6.149], [7.366, 4.264, 13.047], [9.912, 7.33, 12.053], [2.263, 4.556, 7.404], [8.531, 4.134, 7.733], [7.157, 10.487, 10.519], [10.399, 9.663, 6.67], [6.222, 5.468, 5.394], [3.064, 0.186, 8.915], [3.207, 1.129, 13.837], [7.186, 9.444, 6.73], [8.732, 9.323, 15.589], [4.178, 10.852, 21.749], [4.263, 1.979, 18.09], [9.501, 8.574, 17.624], [9.414, 3.206, 19.748], [7.674, 8.412, 21.704], [7.68, 10.855, 21.752], [5.925, 4.453, 21.332], [5.779, 3.39, 17.541], [7.677, 1.795, 20.227], [9.612, 1.612, 16.498], [3.181, 5.448, 14.746], [4.175, 3.159, 21.699], [9.046, 4.972, 13.615], [4.18, 7.04, 20.226], [9.427, 0.676, 19.938], [3.875, 9.886, 17.706], [4.174, 5.603, 21.757], [0.638, 9.936, 17.336], [2.42, 3.199, 19.747], [0.68, 5.599, 21.762], [9.422, 8.453, 19.746], [5.929, 0.676, 19.935], [8.071, 7.12, 17.896], [0.509, 4.518, 17.604], [4.959, 2.56, 15.7], [2.159, 3.505, 17.683], [5.813, 10.616, 16.58], [2.29, 8.98, 14.015], [5.93, 9.704, 21.324], [5.923, 3.203, 19.744], [4.269, 6.159, 16.421], [7.675, 5.604, 21.761], [5.806, 8.886, 17.66], [2.703, 7.506, 16.187], [0.67, 3.157, 21.702], [9.424, 4.454, 21.336], [7.803, 0.636, 16.298], [5.929, 5.924, 19.942], [7.61, 4.513, 17.841], [7.677, 7.043, 20.232], [4.203, 7.354, 18.152], [7.771, 9.675, 17.918], [2.431, 9.701, 21.325], [0.681, 7.037, 20.229], [9.337, 3.44, 17.468], [3.939, 4.601, 17.661], [2.436, 8.448, 19.74], [7.67, 3.161, 21.705], [4.184, 8.41, 21.697], [9.428, 5.927, 19.95], [2.26, 8.685, 17.719], [4.177, 1.79, 20.224], [1.859, 7.129, 14.416], [0.645, 7.463, 18.179], [7.431, 2.041, 17.855], [0.853, 1.96, 18.166], [0.685, 8.408, 21.696], [7.308, 1.644, 14.753], [2.428, 5.921, 19.939], [9.428, 9.706, 21.33], [2.174, 2.841, 15.839], [0.136, 7.706, 15.417], [0.678, 10.848, 21.755], [7.534, 5.943, 16.371], [3.471, 3.013, 14.433], [5.877, 4.901, 16.045], [2.425, 0.673, 19.936], [0.676, 1.789, 20.229], [2.426, 4.453, 21.332], [0.974, 0.487, 12.871], [5.93, 8.452, 19.74], [4.53, 0.704, 17.24], [5.992, 2.251, 14.54], [7.687, 6.346, 10.665], [8.954, 4.51, 15.638], [8.367, 6.834, 14.638], [5.932, 7.452, 16.247], [0.316, 0.939, 17.172], [10.48, 3.998, 12.682]]}, "run_times": ["melt and quench of 2 cells with the learned potential PET-MAD, 64 runs (152 atoms): 2,042 to 4,110 s each on 4 vCPUs (AMD EPYC, Intel Xeon).", "r²SCAN relaxation, 128 runs (152 atoms): 95 to 919 s each on 16 vCPUs (AMD EPYC, Intel Xeon).", "HSE06 single point, 4 runs (152 atoms): 384 to 696 s each on 16 vCPUs (AMD EPYC, Intel Xeon)."]}